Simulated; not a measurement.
{"material": "amorphous Si₅₆Mg₃₈Al₆ oxide", "nominal_atomic_percent": {"Al": 2.32, "Mg": 14.67, "O": 61.39, "Si": 21.62}, "how_its_cells_were_made": "The learned potential PET-MAD-S 1.6 cooled 6 melts of about 101 atoms (starting temperature 3700 to 4100 K) at 82 to 91 K/ps, with its pressure corrected to DFT's, to 45% of their starting temperature, and then to 300 K in a few ps. VASP, in r²SCAN+rVV10 without spin, then relaxed each glass's atoms and volume at 0 K. Springs kept the hot anions from pairing. So fast a quench leaves more disorder than a real glass has, and the composition may really crystallise or unmix.", "cell": "Number 2 of 6. One cell's values scatter about the glass's.", "atoms_in_the_cell": {"Al": 2, "Mg": 15, "O": 62, "Si": 22}, "structure": {"method": "A learned potential's quench, last relaxed in r²SCAN+rVV10 by our DFT code.", "cubic_cell_side_angstrom": 10.708, "positions_angstrom": {"Al": [[4.32, 3.06, 5.19], [8.61, 0.66, 6.85]], "Mg": [[5.99, 10.04, 8.46], [0.66, 10.52, 4.88], [0.33, 5.6, 2.39], [8.43, 6.76, 3.56], [2.09, 6.34, 8.87], [3.32, 4.03, 0.46], [7.06, 5.67, 7.02], [0.29, 2.35, 6.67], [1.63, 7.04, 5.22], [2.4, 9.48, 10.2], [4.81, 6.92, 9.54], [5.4, 2.57, 2.17], [10.05, 7.94, 10.66], [8.9, 5.15, 10.04], [4.71, 7.73, 6.57]], "O": [[7.27, 2.54, 1.69], [6.71, 7.6, 6.57], [4.04, 10.38, 9.94], [1.09, 0.77, 9.78], [3.52, 4.9, 9.19], [1.09, 1.73, 4.94], [2.5, 10.47, 6.53], [4.9, 5.86, 3.82], [5.73, 3.44, 4.12], [0.18, 5.93, 6.42], [3.23, 2.08, 9.04], [3.2, 2.88, 3.81], [0.44, 9.77, 3.16], [0.92, 3.1, 8.28], [3.08, 7.51, 10.26], [4.13, 10.47, 4.41], [7.21, 4.62, 10.65], [0.77, 3.16, 2.58], [5.63, 8.42, 3.65], [7.25, 5.51, 5.07], [10.2, 4.65, 0.83], [3.69, 7.63, 2.17], [9.81, 9.7, 9.94], [9.3, 7.83, 7.24], [4.29, 2.06, 0.63], [1.2, 9.41, 8.53], [0.85, 8.75, 5.89], [3.92, 4.21, 6.46], [5.87, 6.68, 0.5], [7.09, 5.44, 2.55], [5.83, 0.02, 2.3], [9.83, 5.52, 3.99], [1.35, 8.33, 1.04], [1.27, 4.38, 4.77], [4.45, 1.62, 6.15], [9.82, 7.57, 2.04], [7.99, 2.53, 9.61], [9.29, 0.35, 5.23], [9.75, 2.06, 0.73], [5.92, 3.78, 8.18], [5.15, 6.12, 7.76], [7.65, 0.44, 0.29], [1.26, 7.14, 3.32], [4.95, 4.42, 1.44], [5.74, 1.29, 9.07], [3.51, 7.62, 4.95], [2.12, 5.63, 1.15], [8.46, 8.62, 4.86], [7.76, 9.9, 7.26], [0.16, 6.62, 9.04], [2.74, 7.71, 7.45], [1.52, 3.04, 0.15], [8.44, 10.37, 2.73], [8.74, 5.4, 8.03], [9.71, 3.52, 5.91], [6.76, 10.57, 4.69], [7.49, 1.91, 7.17], [4.89, 9.72, 6.89], [6.17, 8.38, 9.43], [8.39, 7.07, 10.32], [10.17, 0.66, 7.7], [7.18, 8.76, 1.2]], "Si": [[0.14, 3.2, 1.07], [5.53, 10.04, 3.76], [0.46, 8.33, 2.56], [0.02, 10.52, 8.99], [7.28, 10.3, 1.59], [6.26, 4.98, 3.95], [8.3, 10.19, 4.31], [6.8, 2.44, 8.5], [7.01, 7.77, 10.66], [4.37, 7.36, 3.63], [1.65, 2.28, 9.39], [4.04, 0.09, 6.04], [2.59, 7.15, 1.09], [4.31, 1.25, 9.96], [1.6, 2.94, 4.0], [8.02, 8.47, 6.52], [9.94, 6.42, 7.71], [10.42, 4.76, 5.27], [4.51, 4.61, 7.89], [6.32, 5.17, 1.08], [8.12, 2.02, 0.47], [1.87, 9.04, 7.08]]}}, "density": {"method": "The volume that VASP's r²SCAN+rVV10 gave after the learned potential's quench.", "known_error": "It was 4% from the measured density (root mean square) in 45 oxide glasses and dense films.", "g_per_cm3": 2.74}, "thermal_conductivity": {"method": "Calculated by the harmonic theory of Allen and Feldman, in r²SCAN+rVV10 without spin, by our plane-wave PAW DFT code. That relaxed the cell's atoms again at its volume, to 0.003 eV/Å, and found its force constants by perturbation theory, at 500 eV and Γ. They were interpolated to 4×4×4 wavevectors, with the long-ranged forces of the Born charges. A mode's diffusivity sums its couplings to the others by the heat flux, and we gave that sum's delta function a Gaussian's standard deviation of 1.4 meV, which is four spacings of the lower half of the modes. The modes have Bose–Einstein statistics, and the structure is frozen at every temperature. Anharmonicity, the long free paths of sound waves, any electrons' heat and a film's interfaces are left out.", "known_error": "It usually reads low, and it failed its check on films. For about 55 bulk oxide glasses at room temperature, it gave a median 0.8 of the measured value, and 0.65 to 1.1 for eight in ten. About a quarter of those were measured as diffusivities, which we multiplied by our own heat capacities. For 19 oxide and nitride films the median was 0.8 too, but that range was 0.5 to 1.6, and it predicted the changes between one laboratory's films no better than assuming none. In–Zn and In–Ga–Zn oxides read 0.45 to 0.75, and no oxide of Hf or Zr could be checked. Other temperatures are nearly unchecked, and the cold values can be much lower still, as Si₃N₄'s was at 100 K.", "at_300_k_w_per_m_k": 0.984, "along_x_y_and_z_at_300_k_w_per_m_k": [0.959, 0.965, 1.03], "by_temperature_w_per_m_k": {"100 K": 0.469, "150 K": 0.673, "200 K": 0.814, "250 K": 0.913, "300 K": 0.984, "400 K": 1.08, "500 K": 1.14, "600 K": 1.17}}, "dielectric_response": {"method": "Perturbation theory in r²SCAN+rVV10 by our DFT code, on a shifted 2×2×2 mesh, with the ions' part from the harmonic modes at Γ. One soft mode can dominate that part in a cell.", "known_error": "These weren't themselves checked against measurements. In 356 oxide cells both constants were a median 2% above those of a method in VASP, whose static constant erred by about 25% against measured oxides. That one was 1.6 to 1.8 times too high for five of nine films with much La or Zr, and only 0.4 to 0.6 of the four highest measured constants, those of Nb₂O₅, SrTa₂O₆, LaLuO₃ and a bismuth borate.", "electronic_dielectric_constant": 2.53, "static_dielectric_constant": 7.57, "mean_born_charges_e": {"Al": 2.74, "Mg": 2.06, "O": -1.68, "Si": 3.08}}, "run_times": ["r²SCAN+rVV10 relaxation, perturbation theory with a field and Allen–Feldman sums in our DFT code (101 atoms): 397 s on 16 vCPUs (AMD EPYC)."]}